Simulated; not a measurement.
{"formula": "Fe5Co2", "space_group": "I4/mmm", "property": "electric field gradients and quadrupole couplings", "method": {"name": "r²SCAN", "program": "dft", "known_error": "In our tests on 74 crystals, none a known magnet or with a U, 83 quadrupole couplings lay typically 10% from the measured ones, but small ones can be far off, and in four salts with nearly degenerate d orbitals Fe's Mössbauer splittings were mostly 1.6 to 3 times too large."}, "notes": ["The gradients are for atoms at rest. Vzz is the tensor's principal value of largest size. A coupling is the size of eQVzz/h, for the isotope's tabulated quadrupole moment Q (Stone, IAEA, INDC(NDS)-0833, 2021). A site's number counts its element's sites in the structure's order.", "The gradients are those of the magnetic state, whose order, uneven filling of the orbitals or slight distortion can give a site a gradient or an asymmetry that the structure's symmetry forbids. Where it makes a site's atoms differ, the largest is given. An NQR line leaves out the hyperfine field of that order, which would split it.", "The remaining notes are on the crystal's structure and ground state.", "r²SCAN puts the magnetic metals Cr, Fe and Co too low in energy beside many of their compounds, so one that has been made can seem unstable, most of all where that element is among its competing phases.", "r²SCAN can give a metal moments that are too large, or that the real one lacks, and can choose the wrong order."], "caution": "Some of these results are doubtful; see the notes after them.", "values": {"sites": {"Fe1": {"Vzz_1e21_V_per_m2": 0.79, "asymmetry": 0.0}, "Fe2": {"Vzz_1e21_V_per_m2": -0.34, "asymmetry": 0.0}, "Fe3": {"Vzz_1e21_V_per_m2": 0.35, "asymmetry": 0.0}, "Co": {"Vzz_1e21_V_per_m2": -0.27, "asymmetry": 0.0, "Vzz_axis": "along c", "isotope": "59Co", "quadrupole_coupling_size_MHz": 2.74, "highest_NQR_line_MHz": 0.586}}}, "structure": {"cell": {"a": 2.835, "c": 20.036}, "sites": [["Fe", "2a", 0, 0, 0], ["Fe", "4e", 0, 0, 0.1454], ["Fe", "4e", 0, 0, 0.4283], ["Co", "4e", 0, 0, 0.2848]], "relaxed_in": "r²SCAN", "starting_structure": "a calculated one from the Alexandria database"}, "ground_state": {"method": "r²SCAN", "program": "dft", "energy_above_hull_meV_per_atom": 59, "magnetic_order": "ferromagnetic"}, "notes_on_the_results": {"notes": ["By Löwdin's projections, Co's d orbitals hold 7.74 electrons, and dxy + dx²−y² − (dxz + dyz)/2 − dz² is 0.00, with z along the axis of Vzz. These counts move charge from anions to cations, so they compare only between sites with like neighbours, and to about 0.03 electron. A positive imbalance makes Vzz more positive, but uneven p orbitals, which aren't counted, often outweigh it.", "At Fe1, Fe2 and Fe3, a coarser mesh of k-points may change the gradient by up to a quarter, or by 0.04 × 10²¹ V/m² where it is small.", "The remaining notes are on the crystal's structure and ground state.", "The crystal lies 59 meV per atom above another structure of this formula, one from Alexandria in space group R-3m."]}, "run_times": {"this_property": ["r²SCAN single point with electric field gradients, 2 runs (7 atoms, spin-polarised): 43 s (2,304 k-points) and 63 s (5,400 k-points) on 16 vCPUs.", "r²SCAN single point (7 atoms, 1,152 k-points, spin-polarised): 98 s on 4 vCPUs (Intel Xeon).", "Together these used 35 vCPU-minutes."]}}